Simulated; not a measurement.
{"formula": "Ti2Ta5Nb5", "space_group": "C2/m", "property": "electric field gradients and quadrupole couplings", "method": {"name": "r²SCAN", "program": "dft", "known_error": "In our tests on 74 crystals, none a known magnet or with a U, 83 quadrupole couplings lay typically 10% from the measured ones, but small ones can be far off, and in four salts with nearly degenerate d orbitals Fe's Mössbauer splittings were mostly 1.6 to 3 times too large."}, "notes": ["The gradients are for atoms at rest. Vzz is the tensor's principal value of largest size. A coupling is the size of eQVzz/h, for the isotope's tabulated quadrupole moment Q (Stone, IAEA, INDC(NDS)-0833, 2021). A site's number counts its element's sites in the structure's order.", "Spin–orbit coupling is left out, which can move the gradients at and beside Ta. In our tests it moved some heavy elements' by next to nothing, and Bi's in Bi₂Se₃ by over half.", "The gradients are those of the magnetic state, whose order, uneven filling of the orbitals or slight distortion can give a site a gradient or an asymmetry that the structure's symmetry forbids. Where it makes a site's atoms differ, the largest is given. An NQR line leaves out the hyperfine field of that order, which would split it."], "caution": "Some of these results are doubtful; see the notes after them.", "values": {"sites": {"Ti": {"Vzz_1e21_V_per_m2": 0.41, "asymmetry": 0.37, "isotope": "49Ti", "quadrupole_coupling_size_MHz": 2.46, "highest_NQR_line_MHz": 0.519}, "Ta1": {"Vzz_1e21_V_per_m2": -3.87, "asymmetry": 0.44, "isotope": "181Ta", "quadrupole_coupling_size_MHz": 297, "highest_NQR_line_MHz": 62.4}, "Ta2": {"Vzz_1e21_V_per_m2": 4.95, "asymmetry": 0.69, "isotope": "181Ta", "quadrupole_coupling_size_MHz": 380, "highest_NQR_line_MHz": 77.2}, "Ta3": {"Vzz_1e21_V_per_m2": -2.81, "asymmetry": 0.74, "isotope": "181Ta", "quadrupole_coupling_size_MHz": 215, "highest_NQR_line_MHz": 43.4}, "Nb1": {"Vzz_1e21_V_per_m2": -2.35, "asymmetry": 0.74, "Vzz_axis": "along b", "isotope": "93Nb", "quadrupole_coupling_size_MHz": 18.2, "highest_NQR_line_MHz": 2.89}, "Nb2": {"Vzz_1e21_V_per_m2": -0.67, "asymmetry": 0.07, "Vzz_axis": "along its bonds to Nb and Ta", "isotope": "93Nb", "quadrupole_coupling_size_MHz": 5.17, "highest_NQR_line_MHz": 0.862}, "Nb3": {"Vzz_1e21_V_per_m2": -2.13, "asymmetry": 0.66, "Vzz_axis": "along b", "isotope": "93Nb", "quadrupole_coupling_size_MHz": 16.5, "highest_NQR_line_MHz": 2.65}}}, "structure": {"cell": {"a": 14.018, "b": 4.663, "c": 8.062, "beta": 125.42}, "sites": [["Ti", "4i", 0.3319, 0, 0.9931], ["Ta", "2a", 0, 0, 0], ["Ta", "4i", 0.0796, 0, 0.7421], ["Ta", "4i", 0.1726, 0, 0.5046], ["Nb", "2d", 0, 0.5, 0.5], ["Nb", "4i", 0.2523, 0, 0.2468], ["Nb", "4i", 0.4202, 0, 0.7478]], "relaxed_in": "r²SCAN", "starting_structure": "a calculated one from the Alexandria database"}, "ground_state": {"method": "r²SCAN", "program": "dft", "energy_above_hull_meV_per_atom": 36, "magnetic_order": "antiferromagnetic"}, "notes_on_the_results": {"notes": ["At Nb2, a coarser mesh of k-points changes the gradient by 8%.", "By Löwdin's projections, Nb1's d orbitals hold 4.51 electrons, and dxy + dx²−y² − (dxz + dyz)/2 − dz² is −0.03, with z along the axis of Vzz; Nb2's d orbitals hold 4.47 electrons, and dxy + dx²−y² − (dxz + dyz)/2 − dz² is +0.02, with z along the axis of Vzz; Nb3's d orbitals hold 4.45 electrons, and dxy + dx²−y² − (dxz + dyz)/2 − dz² is −0.01, with z along the axis of Vzz. These counts move charge from anions to cations, so they compare only between sites with like neighbours, and to about 0.03 electron. A positive imbalance makes Vzz more positive, but uneven p orbitals, which aren't counted, often outweigh it.", "At Ti, Ta1, Ta2 and Ta3, a coarser mesh of k-points may change the gradient by up to a quarter, or by 0.04 × 10²¹ V/m² where it is small.", "The remaining notes are on the crystal's structure and ground state.", "DFT often gives a metal weak moments that the real one lacks, so this one's may not be real."]}, "run_times": {"this_property": ["r²SCAN single point with electric field gradients, 2 runs (24 atoms, spin-polarised): 93 s (216 k-points) and 3.3 min (420 k-points) on 16 vCPUs (AMD EPYC).", "r²SCAN single point (24 atoms, 216 k-points, spin-polarised): 2.4 min on 16 vCPUs (AMD EPYC).", "Together these used 1.9 vCPU-hours."]}}